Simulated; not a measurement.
{"formula": "MgCd(NO2)4·2H2O", "space_group": "C2/c", "property": "effective masses", "method": {"name": "r²SCAN without spin–orbit coupling or phonons, as the bare bands' conductivity masses, averaged over each edge's carriers at 300 K", "program": "The DFT code and BoltzTraP2 26.3.1"}, "notes": ["A carrier's mass is the harmonic mean over directions.", "The distance to the next band is the least at one k-point, among the states within 0.1 eV of the edge.", "Values are capped at 50 mₑ. A heavier mass is only rough, and the interpolation's noise can make it far too light.", "Coordinates of k are in the reciprocal axes of the conventional cell.", "The remaining notes are on the crystal's structure and ground state.", "The gap in r²SCAN is typically 20 to 30% too narrow, by our tests."], "caution": "Some of these results are doubtful; see the notes after them.", "values": {"electron_mass_mₑ": 12, "electron_masses_by_direction_mₑ": {"at 7° from the normal to the ab plane": 9.7, "at 7° from a": 12, "along b": 19}, "electron_density_of_states_mass_mₑ": 12, "effective_density_of_conduction_states_at_300_K_per_cm3": 1e+21, "conduction_bottom_at": "near k = (1, 0.27, 0)", "distance_to_the_next_conduction_band_eV": 0.0, "hole_mass_mₑ": 9.8, "hole_masses_by_direction_mₑ": {"along c": 3.5, "normal to the bc plane": "over 50", "along b": "over 50"}, "hole_density_of_states_mass_mₑ": 12, "effective_density_of_valence_states_at_300_K_per_cm3": 1.1e+21, "valence_top_at": "Γ", "distance_to_the_next_valence_band_eV": 0.0}, "structure": {"cell": {"a": 11.405, "b": 6.893, "c": 12.002, "beta": 91.63}, "sites": [["Mg", "4c", 0.25, 0.25, 0], ["Cd", "4e", 0, 0.0125, 0.25], ["N", "8f", 0.0093, 0.2825, 0.9205], ["N", "8f", 0.1781, 0.3133, 0.2283], ["H", "8f", 0.1813, 0.4014, 0.4323], ["H", "8f", 0.1801, 0.3962, 0.5609], ["O", "8f", 0.078, 0.2431, 0.6398], ["O", "8f", 0.0976, 0.1777, 0.9013], ["O", "8f", 0.1224, 0.2727, 0.3131], ["O", "8f", 0.1538, 0.2032, 0.1467], ["O", "8f", 0.2153, 0.4637, 0.4989]], "relaxed_in": "r²SCAN", "starting_structure": "a measured one from the Crystallography Open Database"}, "ground_state": {"method": "r²SCAN", "program": "dft", "energy_above_hull_meV_per_atom": 99, "magnetic_order": "none"}, "notes_on_the_results": {"notes": ["Holes, whose edge lies at Γ: 3.52 mₑ along c, 67 normal to the bc plane and 140 along b, with a harmonic mean of 9.81. Their density-of-states mass, with all bands and valleys, is 12.4 mₑ. At the edge's own wavevector, the next band lies 0.13 eV lower. Among the states within 0.1 eV of the edge, that vertical distance falls to zero."], "on_the_method": {"known_error": "We have no test on bands as narrow as its electrons' and holes', whose masses depend strongly on the functional, and whose real carriers often hop as small polarons."}}, "run_times": {"this_property": ["r²SCAN single point with band energies, 5 runs (40 atoms, 24 k-points): from 12 s (bands at 39 k-points) to 55 s (bands at 320 k-points) on 16 vCPUs (AMD EPYC), summing to 3.5 min.", "r²SCAN single point with band energies (40 atoms, 24 k-points, bands at 1 k-point): 14 s on 4 vCPUs (AMD EPYC).", "BoltzTraP2, band interpolation and Boltzmann transport (40 atoms, 13 bands, 459 irreducible k-points): 6 s on 4 vCPUs (Intel Xeon).", "Together these used 58 vCPU-minutes."]}}